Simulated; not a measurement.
{"formula": "Mg3MnNi2", "space_group": "Fd-3m", "property": "relaxed structure and formation energy", "method": {"name": "r²SCAN", "program": "dft", "known_error": "On magnetic metals in our tests, it missed measured formation enthalpies by 0.08 eV per atom and volumes by 2% on average. Its competing phases and elements may have used one too. Put on one zero, their energies agreed within 0.13 meV per atom in nine of ten, but about one magnetic run in fifty ended in another state."}, "notes": ["A learned potential took the relaxation's first steps, and DFT finished it. No distortion of lower symmetry was looked for, except any that an order of spins or orbitals brings, so the crystal may be unstable against one.", "The hull is built from a list of measured and predicted phases of these elements, in the same method. Most of those were relaxed by a learned potential and then loosely by DFT, which in a few left the potential's cell as it was.", "In our tests the cohesive energies of 22 transition metals missed by 0.4 eV per atom on average, and a compound carries its elements' errors in proportion.", "The states at the Fermi level are averaged over about 0.1 eV.", "The formation energy is relative to hcp Mg, antiferromagnetic δ-Mn (lower in r²SCAN than its usual form) and ferromagnetic fcc Ni.", "Our list of phases has no other structure of this formula, so none was compared.", "r²SCAN can give a metal moments that are too large, or that the real one lacks, and can choose the wrong order."], "caution": "Some of these results are doubtful; see the notes after them.", "structure": {"origin_choice": 2, "cell": {"a": 11.458}, "sites": [["Mg", "48f", 0.4255, 0.125, 0.125], ["Mn", "16c", 0, 0, 0], ["Ni", "32e", 0.2048, 0.2048, 0.2048]], "relaxed_in": "r²SCAN", "before_relaxation": {"source": "a calculated one from the Materials Project", "space_group": "Fd-3m", "origin_choice": 2, "cell": {"a": 11.448}, "sites": [["Mg", "48f", 0.4259, 0.125, 0.125], ["Mn", "16c", 0, 0, 0], ["Ni", "32e", 0.2049, 0.2049, 0.2049]]}}, "values": {"formation_energy_eV_per_atom": -0.17, "energy_above_hull_meV_per_atom": 0, "cohesive_energy_eV_per_atom": 3.11, "band_gap_eV": 0.0, "states_at_fermi_level_per_eV_per_atom": 0.55, "unenhanced_sommerfeld_coefficient_mJ_per_K2_per_mol_of_atoms": 1.3, "density_g_per_cm3": 4.33, "volume_Å3_per_atom": 15.67, "magnetic_order": "ferromagnetic", "kind_of_order_is_decided_in_this_method": false, "net_moment_μB_per_formula_unit": 3.89, "dimensions_of_bonding": 3, "is_polar": false, "nearest_neighbours_Å": {"Mn–Ni": 2.46, "Mg–Ni": 2.78}, "neighbours": {"Mg": "4 Ni (2 at 2.78 and 2 at 2.84 Å), 2 Mn at 2.85 Å and 8 Mg (4 at 2.98 and 4 at 3.23 Å)", "Mn": "6 Ni at 2.46 Å and 6 Mg at 2.85 Å [icosahedron]", "Ni": "3 Mn at 2.46 Å, 3 Ni at 2.59 Å and 6 Mg (3 at 2.78 and 3 at 2.84 Å) [icosahedron]"}, "lowest_mixture_of_other_formulas": [{"formula": "Mg2Ni", "space_group": "P6_222", "share_of_atoms": 0.5, "formation_energy_eV_per_atom": -0.123, "structure_is_from": "the Materials Project"}, {"formula": "MnNi", "space_group": "Pm-3m", "share_of_atoms": 0.333, "formation_energy_eV_per_atom": -0.292, "structure_is_from": "the Materials Project"}, {"formula": "Mg", "share_of_atoms": 0.167}], "energy_above_that_mixture_meV_per_atom": -11}, "notes_on_the_results": {"notes": ["The relaxed crystal is itself among the listed phases, one from the Materials Project, and the Materials Project or the COD lists a sample in its space group.", "The magnetic order is undecided, since the lowest states are too close to rank with confidence."]}, "run_times": {"relaxation_and_ground_state": ["r²SCAN single point (24 atoms, 3×3×3 k-mesh, spin-polarised): 18 s on 4 vCPUs (AMD EPYC).", "r²SCAN single point, 8 runs (spin-polarised): from 9 s (24 atoms, 5×5×5 k-mesh, light settings) to 2.4 min (48 atoms, 108 k-points) on 16 vCPUs, summing to 5.1 min.", "r²SCAN relaxation, 2 runs (spin-polarised): 20 s (24 atoms, 5×5×5 k-mesh, 5 steps) and 76 s (48 atoms, 64 k-points, 4 steps) on 16 vCPUs (AMD EPYC).", "r²SCAN single point (24 atoms, 5×5×5 k-mesh, spin-polarised, light settings): 22 s on 16 vCPUs (AMD EPYC).", "r²SCAN single point with band energies (24 atoms, 6×6×6 k-mesh, bands at 29 k-points, spin-polarised): 16 s on 16 vCPUs (AMD EPYC).", "Together these used 2.0 vCPU-hours."]}}